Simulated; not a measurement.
{"property": "migration barrier of a dopant or an impurity", "host": "BeO", "host_structure": "wurtzite", "guest": "Au", "defect": "interstitial Au", "charge": -1, "unpaired_electrons": 0, "choice_of_charge": "A rough first look in r²SCAN tried the charges +3, +1 and −1. This one was taken as the lowest of those over part of the gap. It needn't be the stable one at a given Fermi level.", "definition": "The highest point of the lowest path that was found on which the guest can travel without end in at least one direction, counted from the defect's lowest form (a form is a relaxed local minimum), at a fixed charge and spin. As for diffusion in equilibrium, the path needn't pass through that form, though a guest that starts there has to get out of it first. The guest may take a host atom's site while that atom stays beside it (within 3.3 Å for the lowest form, unless the path has a lower one, and about 4.6 Å on the way, or 0.3 Å more in the larger cell). It leaves out the energy to form the defect, and any trapping at others.", "method": "Plane-wave PAW DFT in our DFT code, on the host's r²SCAN lattice, with the supercell fixed and all atoms free. Forms were relaxed from many starts and joined by climbing-image elastic bands, in r²SCAN at 420 eV, in 144 sites with one mean-value k-point. The search then went on from its low forms and hops in 432 sites with the Γ point. In all it took 259 relaxations and 273 bands in r²SCAN. r²SCAN's barrier is from single points on the deciding structures, at 520 eV with one mean-value k-point. HSE06's adds to each of those the change from r²SCAN to HSE06 in the 144-site cell, where both relaxed the forms and the bands. HSE06 had no search of its own. The barrier has no spin polarisation. Single points at 420 eV, with the searches' k-points, then tested the lowest form and the highest saddle against r²SCAN's triplet and, if that lay under 2.5 eV above, against a start with opposite spins. Warnings about magnetism can come from those. A charged cell has a uniform background, and no correction, which would nearly cancel in a barrier. There is no zero-point, thermal, spin–orbit or added dispersion term.", "known_errors": "Against measured barriers of interstitials, r²SCAN missed 13 in covalent semiconductors, mostly silicon, by 0.11 eV on average (at worst 0.75 too low); 5 of H, Li and He in TiO₂, SnO₂ and In₂O₃ by 0.42 eV on average (at worst 1.15 too low); and 10 loosely measured ones, most in nitrides, by 0.43 eV on average (at worst 1.15 too low). HSE06 did about as well. None was of a halogen or in HfO₂, ZrO₂ or Al₂O₃, and a measured barrier can include trapping or be along a harder direction. The search can miss a lower form or path. A second one, with other random starts and twice the effort, moved 3 of 97 barriers by over 0.1 eV. VASP, on the same structures, came within 0.02 eV of 18 r²SCAN barriers of closed-shell defects in hosts with a gap, on average, and 0.11 at worst.", "doubts": ["Some of these results are doubtful; see the notes after them."], "migration_barrier_eV": {"r2SCAN": 1.32, "HSE06": 1.28}, "r2SCAN_barrier_is_for_travel": "within the (0 0 1) plane", "directions": {"about": "These are r²SCAN's as relaxed, and those by extent count from form A. Directions and planes are in the conventional cell, and stand for their equivalents, which together may span more dimensions than one path does. All but the lowest had a lighter search, and so are upper bounds.", "r2SCAN_barriers_by_extent_of_travel_eV": {"within the (0 0 1) plane": 1.32, "in all three dimensions": 1.72}, "if_it_never_rests_on_a_host_site": {"r2SCAN_barrier_eV": 1.5, "from_a_form_whose_r2SCAN_energy_is_eV": 0.42, "which_is": "Au 0.8 Å from a site of O, with a displaced O atom 3.1 Å from it. Nearest to the guest are 4 Be at 2.17 to 2.30 Å, 3 O at 2.28 to 2.37 Å and 1 O at 2.70 Å."}}, "path": {"about": "Structures and energies here are r²SCAN's as relaxed, before the final single points, and energies count from form A. A letter stands for all of a form's copies by symmetry, and a hop may be taken either way. Up to five of the lowest forms are listed, with those on the path. Other atoms than those named may lie well off their sites.", "forms": {"A": {"r2SCAN_energy_eV": 0.0, "is": "Au 0.5 Å from a site of O, with a displaced O atom 2.7 Å from it. Nearest to the guest are 4 Be at 2.12 to 2.29 Å and 3 O at 2.48 to 2.60 Å."}, "B": {"r2SCAN_energy_eV": 0.1, "is": "Au on a site of O, with a displaced O atom 2.7 Å from it. Nearest to the guest are 4 Be at 2.11 to 2.15 Å."}, "C": {"r2SCAN_energy_eV": 0.19, "is": "Au 0.7 Å from a site of O, with a displaced O atom 3.4 Å from it. Nearest to the guest are 4 Be at 2.13 to 2.28 Å, 3 O at 2.29 to 2.40 Å and 1 O at 2.63 Å."}, "D": {"r2SCAN_energy_eV": 0.27, "is": "Au on a site of O, with a displaced O atom 2.2 Å from it. Nearest to the guest are 4 Be at 2.05 to 2.17 Å and 1 O at 2.16 Å."}, "E": {"r2SCAN_energy_eV": 0.41, "is": "Au 0.4 Å from a site of O, with a displaced O atom 3.0 Å from it. Nearest to the guest are 4 Be at 2.07 to 2.25 Å, 1 O at 2.29 Å and 2 O at 2.49 to 2.52 Å."}, "F": {"r2SCAN_energy_eV": 0.42, "is": "Au 0.8 Å from a site of O, with a displaced O atom 3.1 Å from it. Nearest to the guest are 4 Be at 2.17 to 2.30 Å, 3 O at 2.28 to 2.37 Å and 1 O at 2.70 Å."}, "G": {"r2SCAN_energy_eV": 0.56, "is": "Au 0.8 Å from a site of O, with a displaced Be atom 3.3 Å from it. Nearest to the guest are 4 Be at 2.19 to 2.26 Å, 3 O at 2.30 to 2.37 Å and 1 O at 2.65 Å."}, "H": {"r2SCAN_energy_eV": 0.58, "is": "Au on a site of Be, with a displaced Be atom 2.0 Å from it. Nearest to the guest are 1 Be at 2.03 Å, 1 O at 2.09 Å, 3 O at 2.32 to 2.50 Å and 1 Be at 2.46 Å."}, "I": {"r2SCAN_energy_eV": 0.61, "is": "Au 0.7 Å from a site of O, with a displaced O atom 4.1 Å from it. Nearest to the guest are 3 Be at 2.13 to 2.15 Å, 4 O at 2.33 to 2.64 Å and 1 Be at 2.58 Å."}, "J": {"r2SCAN_energy_eV": 0.61, "is": "Au 0.5 Å from a site of O, with a displaced O atom 2.8 Å from it. Nearest to the guest are 4 Be at 2.08 to 2.21 Å and 3 O at 2.42 to 2.60 Å."}, "K": {"r2SCAN_energy_eV": 0.62, "is": "Au 0.6 Å from a site of O, with a displaced O atom 3.5 Å from it. Nearest to the guest are 3 Be at 2.07 to 2.12 Å, 2 O at 2.34 to 2.42 Å and 2 Be at 2.34 to 2.41 Å."}, "L": {"r2SCAN_energy_eV": 0.77, "is": "Au 0.5 Å from a site of Be, with a displaced Be atom 3.0 Å from it. Nearest to the guest are 3 Be at 2.07 to 2.28 Å, 3 O at 2.17 to 2.28 Å and 1 O at 2.56 Å."}, "M": {"r2SCAN_energy_eV": 0.9, "is": "Au on a site of Be, with a displaced Be atom 3.4 Å from it. Nearest to the guest are 1 Be at 2.05 Å, 1 O at 2.09 Å and 3 O at 2.32 to 2.42 Å."}}, "hops": [{"hop": 1, "between": ["B", "A"], "largest_moves": "Be by 0.7 Å, Be by 0.6 Å, O by 0.6 Å and O by 0.5 Å", "r2SCAN_energies_along_it_eV": [0.1, 0.12, 0.13, 0.07, 0.0]}, {"hop": 2, "between": ["J", "B"], "largest_moves": "O by 1.8 Å, O by 1.5 Å and Be by 1.3 Å", "r2SCAN_energies_along_it_eV": [0.61, 0.83, 1.12, 1.22, 0.69, 0.37, 0.1]}, {"hop": 3, "between": ["J", "I"], "largest_moves": "Be by 1.0 Å, O by 0.8 Å and Au by 0.5 Å", "r2SCAN_energies_along_it_eV": [0.61, 0.83, 0.69, 0.65, 0.61]}, {"hop": 4, "between": ["C", "I"], "largest_moves": "Be by 2.1 Å, O by 2.0 Å, O by 1.2 Å and O by 1.2 Å", "r2SCAN_energies_along_it_eV": [0.19, 0.37, 0.86, 1.23, 1.32, 0.97, 0.65, 0.66, 0.61], "is_the_highest": true}, {"hop": 5, "between": ["C", "F"], "largest_moves": "O by 1.0 Å", "r2SCAN_energies_along_it_eV": [0.19, 0.35, 0.63, 0.51, 0.42]}, {"hop": 6, "between": ["G", "F"], "largest_moves": "O by 1.0 Å and Be by 0.9 Å", "r2SCAN_energies_along_it_eV": [0.56, 0.66, 0.62, 0.5, 0.42]}, {"hop": 7, "between": ["L", "G"], "largest_moves": "Be by 1.5 Å, O by 1.2 Å, Be by 1.2 Å and Au by 0.4 Å", "r2SCAN_energies_along_it_eV": [0.77, 1.05, 1.12, 1.24, 1.15, 0.79, 0.6, 0.56]}, {"hop": 8, "between": ["M", "L"], "largest_moves": "O by 1.1 Å and Au by 0.6 Å", "r2SCAN_energies_along_it_eV": [0.9, 1.05, 1.22, 0.93, 0.77]}, {"hop": 9, "between": ["H", "M"], "largest_moves": "Be by 1.2 Å", "r2SCAN_energies_along_it_eV": [0.58, 0.94, 1.08, 1.16, 0.9]}, {"hop": 10, "between": ["A", "K"], "largest_moves": "Be by 0.8 Å, Be by 0.8 Å, O by 0.7 Å, O by 0.7 Å and Au by 0.5 Å", "r2SCAN_energies_along_it_eV": [0.0, 0.11, 0.74, 0.82, 0.79, 0.62]}, {"hop": 11, "between": ["K", "A"], "largest_moves": "Be by 1.0 Å and Au by 0.7 Å", "r2SCAN_energies_along_it_eV": [0.62, 0.66, 0.76, 0.82, 0.4, 0.0]}], "a_sequence_of_hops_that_repeats": [1, 2, 3, 4, 5, 6, 7, 8, 9, 9, 8, 7, 6, 5, 4, 3, 2, 1, 10, 11], "at_the_highest_saddle": "Nearest to the guest are 4 Be at 2.13 to 2.36 Å and 4 O at 2.31 to 2.65 Å."}, "r2SCAN_as_relaxed_by_sites_in_the_supercell_eV": {"144": 1.38, "432": 1.32, "144, for the larger cell's form and saddle": 1.29}, "structures": {"about": "The cells are the host's r²SCAN ones. The atoms are those within 4.5 Å of the guest, in Å from it, as r²SCAN relaxed them. The saddle needn't lie beside the lowest form.", "space_group": "P6_3mc (186)", "conventional_cell_ang": [[2.69, 0.0, 0.0], [-1.345, 2.33, 0.0], [0.0, 0.0, 4.37]], "supercell_ang": [[0.0, 13.979, 0.0], [-12.106, 6.99, 0.0], [0.0, 0.0, 17.479]], "lowest_form": ["Au 0.00 0.00 0.00", "Be 0.45 2.01 0.47", "Be 1.99 -0.61 0.47", "Be 0.63 0.26 -2.06", "Be -1.97 -1.15 -0.15", "O -0.91 -0.50 2.25", "O -0.96 -2.29 0.14", "O -2.57 0.39 0.02", "Be 0.44 0.27 2.62", "O -1.94 -1.04 -1.60", "O 1.84 -2.12 -0.12", "O -0.93 2.66 -0.12", "O 1.85 -0.53 2.11", "O 0.46 1.88 2.11", "O -0.24 -0.66 -2.86", "Be 0.45 -2.88 0.46", "Be -2.30 1.88 0.48", "Be -0.87 -1.94 -2.20", "O 0.50 1.86 -2.40", "Be -2.58 0.32 -1.71", "O 2.02 -0.51 -2.35", "O 1.81 2.64 -0.13", "O 3.21 0.27 -0.11", "Be -0.88 2.56 -1.79", "Be 1.82 -2.06 -1.80", "Be -0.89 -2.05 2.60", "Be -2.24 0.27 2.63", "O 0.49 -2.86 2.12", "O -2.25 1.86 2.11", "Be 1.82 2.60 -1.80", "Be 3.15 1.83 0.41", "O -2.26 1.80 -2.30", "Be 3.24 0.28 -1.78", "O 0.49 -2.90 -2.33", "Be 1.81 -2.08 2.63", "Be -0.90 2.62 2.63", "Be -2.25 -3.05 0.56", "Be -3.81 -0.42 0.55", "O -3.53 -2.02 -0.02", "Be 3.17 0.27 2.62", "Be 1.81 2.62 2.62", "O 3.15 1.83 2.07", "O -3.65 -0.51 2.15", "O -2.29 -2.89 2.17", "Be 3.16 -2.87 0.41", "Be -3.36 -1.94 -1.86", "Be -0.91 4.19 0.41", "O 0.48 0.28 4.28", "Be -0.77 -0.51 -4.23", "O 3.18 1.84 -2.32", "Be 1.81 -0.50 -4.01", "O 0.46 -4.43 -0.11", "Be 0.48 1.84 -4.05", "O -3.63 2.65 -0.12"], "highest_saddle": ["Au 0.00 0.00 0.00", "Be 2.03 -0.49 0.45", "Be 0.34 2.15 0.07", "Be 0.55 0.37 -2.08", "O -0.76 -2.16 -0.25", "O -2.27 0.53 -0.28", "Be -1.10 1.18 1.72", "O -0.82 -0.33 2.29", "O -0.83 -0.45 -2.48", "O 1.97 -2.03 -0.17", "Be -0.79 -2.01 -1.85", "Be 0.68 0.32 2.75", "Be 0.57 -2.78 0.35", "Be -2.16 0.37 -1.90", "Be -2.01 2.11 -0.09", "O 1.98 -0.46 2.11", "O -0.98 2.58 1.12", "O -0.76 2.86 -0.85", "O 0.68 1.84 2.41", "O 1.93 -0.44 -2.41", "O 0.62 1.90 -2.57", "O 1.86 2.70 -0.19", "O 3.27 0.34 -0.16", "Be 1.92 -1.98 -1.82", "Be -0.78 -1.96 2.57", "O 0.57 -2.73 2.03", "Be -2.10 -2.75 0.35", "Be -3.44 -0.38 0.36", "Be -0.78 2.75 -2.31", "O 0.59 -2.76 -2.38", "Be -2.34 0.13 2.86", "Be 3.24 0.35 -1.82", "Be 3.20 1.90 0.38", "O -2.39 1.58 2.44", "Be 1.89 2.68 -1.87", "Be 1.94 -2.01 2.59", "O -2.19 1.90 -2.54", "O -3.46 -1.96 -0.18", "Be -0.55 2.95 2.63", "O -2.11 -2.75 2.02", "O -3.54 -0.54 2.04", "Be -0.80 -0.44 -4.09", "Be 3.30 0.35 2.59", "Be -0.80 4.14 0.30", "O -2.14 -2.77 -2.39", "Be 1.97 2.68 2.64", "O -3.50 -0.43 -2.40", "O 3.28 1.90 2.04", "Be 3.29 -2.79 0.37", "Be -3.47 -1.97 -1.83", "O 0.59 -4.35 -0.17", "O 0.60 0.30 4.36", "O -3.48 2.75 -0.24", "O 3.25 1.91 -2.36"]}, "notes_on_the_results": {"doubts": ["In r²SCAN a form with the displaced host atom further from the guest, or the host further rearranged, lies up to 0.3 eV below the lowest compact form. It isn't the zero here, so the barrier may be too low by that much, or the defect may break up before it travels."]}, "warnings_in_any_run_including_those_set_aside": {"cutoff_below_recommended": "The cutoff of 420 eV is below the recommended 500 eV.", "lost_moment": "An atom or the cell lost its initial magnetic moment.", "changed_orbitals": "An atom's p, d or f electrons moved to other orbitals or atoms between two SCF runs.", "neb_end_point": "The first end point is at least 0.383 eV higher than another geometry on the same side of the energy maximum, so the barrier from this end point is underestimated.", "barrier_in_doubt": "The path is highest at an end point, so it has no barrier, to the accuracy of force_tolerance."}, "run_times": ["a first look at one charge, with several r²SCAN relaxations side by side, in our DFT code (145 atoms): 360 s on 16 vCPUs (AMD EPYC).", "a stretch of the search, which is many r²SCAN relaxations and elastic bands, in our DFT code, 6 runs (145 to 433 atoms): 3,396 to 6,636 s each on 16 vCPUs (AMD EPYC).", "r²SCAN single point, in our DFT code, 2 runs (145 atoms): 19 to 23 s each on 16 vCPUs (AMD EPYC).", "r²SCAN single point, at the higher cutoff and on the finer mesh, in our DFT code, 8 runs (433 atoms): 62 to 86 s each on 16 vCPUs (AMD EPYC).", "relaxations in r²SCAN and then in HSE06, in our DFT code, 3 runs (145 atoms): 82 to 97 s each on 16 vCPUs (AMD EPYC).", "elastic bands in r²SCAN and then in HSE06, with their ends' relaxations, in our DFT code, 5 runs (145 atoms): 373 to 722 s each on 16 vCPUs (AMD EPYC).", "HSE06 single point, in our DFT code (145 atoms): 47 s on 16 vCPUs (AMD EPYC).", "r²SCAN single points that test a closed shell against spin-polarised states, in our DFT code, 3 runs (145 to 433 atoms): 51 to 115 s each on 16 vCPUs (AMD EPYC)."]}